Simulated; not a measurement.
{"formula": "Au2Zn8Ga", "space_group": "C2/m", "property": "orbital make-up of the electronic states", "method": {"name": "r²SCAN, with Löwdin's projections of the states", "program": "our DFT code", "known_error": "In our tests on 61 crystals, our DFT code and VASP agreed within 0.05 eV on a centre and 1 point on a share nine times in ten, but another choice of orbitals often changes a share by 10 to 60% of itself, and typically moves a centre by 0.1 eV, or by 0.3 for an early metal's d and 0.7 for a metal's p."}, "notes": ["Our DFT code projects the states on free atoms' orbitals, made orthogonal by Löwdin's method, and our own script averages over energy, so counts and shares are approximate.", "A shell's centre is the mean energy of the middle 80% of its filled states, over all its element's atoms, and its marks are the means around their 10% and 90% points. Its count includes its share of the bonds, so a formally empty shell has one too.", "In our tests against measurement (in arXiv:1505.05245 and arXiv:2007.11150), r²SCAN put the d states of Zn and Cd 1.6 to 3.2 eV too high.", "Energies are from the Fermi level, and states are counted down to −12 eV, or −17 for Zn 3d, Ga 4s and Ga 4p. A shell may have gaps between its marks, so its centre is a mean and needn't be a level. Weight in a distant band can pull a mark far out, and the centre too.", "Densities of states are of both spins, and are converged to about 5%, except beside narrow peaks and in dips. Those at the Fermi level are averaged over about 0.1 eV, so beside a steep edge they take in its tail.", "These states are calculated without spin–orbit coupling, which would split Au 5d."], "caution": "Some of these results are doubtful; see the notes after them.", "structure": {"cell": {"a": 13.63, "b": 3.838, "c": 6.542, "beta": 100.54}, "sites": [["Au", "4i", 0.2747, 0, 0.3324], ["Zn", "4i", 0.0941, 0, 0.4752], ["Zn", "4i", 0.1785, 0, 0.9244], ["Zn", "4i", 0.3606, 0, 0.7853], ["Zn", "4i", 0.4615, 0, 0.2762], ["Ga", "2a", 0, 0, 0]], "relaxed_in": "r²SCAN", "starting_structure": "a calculated one from the Alexandria database"}, "values": {"filled_shells": {"Au 5d": {"electrons_per_atom": 9.8, "centre_eV": -5.37, "lower_mark_eV": -7.4, "upper_mark_eV": -4.0}, "Zn 3d": {"electrons_per_atom": 10.0, "centre_eV": -7.85, "lower_mark_eV": -8.4, "upper_mark_eV": -7.2}, "Ga 4s": {"electrons_per_atom": 1.7, "centre_eV": -6.44, "lower_mark_eV": -10.0, "upper_mark_eV": -1.8}, "Ga 4p": {"electrons_per_atom": 3.3, "centre_eV": -3.82, "lower_mark_eV": -8.4, "upper_mark_eV": -0.8}}, "states_at_the_fermi_level_per_eV_per_atom": 0.27, "mean_states_per_eV_per_atom_in_ranges_from_the_fermi_level": {"−1.5 to 0 eV": 0.28, "−0.3 to 0 eV": 0.28, "0 to 0.3 eV": 0.26, "0 to 1.5 eV": 0.25}, "shares_at_the_fermi_level_percent": {"Ga 4p": 13, "Au 5d": 4, "Ga 4s": 2, "Zn 3d": 2, "the rest": 79}, "states_at_the_fermi_level_per_eV_per_atom_of_its_element": {"Au 5d": 0.062, "Zn 3d": 0.007, "Ga 4s": 0.062, "Ga 4p": 0.39}}, "ground_state": {"method": "r²SCAN", "program": "our DFT code", "energy_above_hull_meV_per_atom": 65, "magnetic_order": "none"}, "notes_on_the_results": {"notes": ["Within 1.5 eV of the Fermi level the density of states, per eV and atom and averaged over about 0.1 eV, is highest (0.29) at −1.20 eV. Within 1.5 eV of the Fermi level it is lowest (0.23) at +0.55 eV.", "The rest of the states lies in shells that aren't named, such as most elements' outer s, or in no orbital, as between the atoms. At the Fermi level it is so large that the named shells are a poor description. Most metals' empty p shells aren't projected on, so their neighbours' counts and shares take in part of that weight."]}, "run_times": {"this_property": ["Our DFT code, r²SCAN single point with density of states (11 atoms, 600 k-points, 3,240-point k-mesh for the density of states): 72 s on 16 vCPUs (AMD EPYC)."]}}